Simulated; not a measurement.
{"molecule": "SbClBr2", "what": "The cross section and rate for the ionisation of dibromochloroantimony by electrons, with its polarisability, in the gas", "formula": "Br2ClSb", "about": "Each species is calculated as one molecule in vacuum, in its lowest form found. Molecules are chosen to fill series, and some have never been made.", "series": ["The ions of MClBr2, in the gas", "The ions of SbBr2X, in the gas", "The ions of SbClX2, in the gas", "The ions of SbCl₃₋ₙBrₙ, in the gas", "The ions of SbClBrₙ, in the gas"], "method": {"structure": "The lowest form found of the neutral, a singlet, from starts that the learned potential OrbMol-v2 proposed. It was relaxed in ωB97X-D3(BJ), in PySCF.", "cross_section": "The binary-encounter-Bethe (BEB) model of Kim and Rudd (Phys. Rev. A 50, 3954), a formula with no fitted constant, on the binding and kinetic energies of Hartree–Fock orbitals from PySCF 2.15.1. Those are in def2-TZVP. The level with the largest share (92%) of the orbital that ωB97X-D3(BJ)'s ion lacks is moved to ωB97M-V's vertical ionisation energy, as is any that lies above that, and the others keep Hartree–Fock's energies, which are often too deep. The rates depend strongly on those levels, so they're rougher than the peak. It's the total over all the ions that a collision gives, but leaves out excitation followed by autoionisation. Orbitals of like energies are listed together. Atoms beyond Ne have that basis uncontracted, and SBKJC core potentials, after Huo and Kim (Chem. Phys. Lett. 319, 576). Ionisation from those cores is left out.", "on_G₀W₀'s_levels": "The same sum, on ωB97X-D3(BJ)'s orbitals in that basis, with their binding energies from PySCF's G₀W₀ (density-fitted, by analytic continuation), and with no level moved. Each estimates a band of the photoelectron spectrum, without spin–orbit coupling, though beyond about 20 eV a real band often breaks up into satellites. Levels that DFT puts deeper than 40 eV only keep DFT's energies, and are marked so. A level's make-up is Löwdin's, in the free atoms' orbitals.", "dipole_and_polarisability": "ωB97M-V without its VV10 term, in PySCF, with all electrons in x2c-TZVPPall and diffuse functions. The polarisability is the electronic part alone, from the dipole in small static fields."}, "checks_against_measurements": ["On 13 measured peak cross sections of main-group molecules (etchants, CO2 and halides of Si, Ga, Ge and Sn), BEB on Hartree–Fock's levels is off by a mean of 1.54 Å² (20.6%), and it misses the limits that were set beforehand (20% in values, 50% in their differences, and 85% of those with the right sign). Its mean signed error is -9.8%, and its largest is 3.71 Å². Its differences between related molecules are 38% off, and 10 of the 11 that are clearly not zero have the right sign. On those 13, BEB on G₀W₀'s levels is off by 22.7%, and misses the limits too. On 7 more (alcohols, oxides of nitrogen and C2H2), which are too few to judge, the two are off by 12.5% and 20.6%, or 16.1% and 19.5% with a rough value for SiMe4.", "The rates, and the cross sections away from the peak, aren't checked.", "On 240 measured photoelectron bands up to 20 eV, of 50 small closed-shell molecules with no metal (matched in order), G₀W₀ is off by a mean of 0.24 eV (1.6%) and at most 1.0 eV, which passes the limit of 3% that was set beforehand. On 58 measured first bands of closed shells, many with heavy atoms, G₀W₀ is off by a mean of 0.15 eV (1.3%) and at most 0.5 eV, which passes the limit of 3% that was set beforehand. Radicals' aren't checked.", "On 16 measured polarisabilities (of hydrides, halides, three metallocenes and OsO4), ωB97M-V is off by a mean of 0.31 Å³ (3.6%), which passes the limit of 6% that was set beforehand, as do its trends. It had no case like this one, so this counts as unchecked."], "vertical_ionisation_energy_eV": {"ωB97M-V": 10.13, "PBE0-D3(BJ)": 9.97, "r²SCAN-D4": 9.88, "B2GP-PLYP-D3(BJ)": 10.06, "CCSD(T)": 10.11}, "Hartree–Fock_orbitals_[binding_eV,kinetic_eV,electrons]": [[10.4, 17.4, 2, "moved to the ionisation energy"], [11.4, 19.0, 2], [11.8, 19.3, 4], [12.5, 17.9, 2], [12.8, 20.7, 2], [13.8, 17.9, 2], [14.2, 17.1, 2], [14.5, 18.7, 2], [19.9, 12.5, 2], [28.4, 13.1, 4], [30.1, 12.8, 2]], "BEB_cross_section_Å²": {"12 eV": 0.466, "15 eV": 2.68, "20 eV": 6.6, "30 eV": 11.3, "50 eV": 14.5, "70 eV": 14.7, "100 eV": 13.7, "200 eV": 10.3, "500 eV": 5.73, "1000 eV": 3.4}, "its_peak": {"eV": 62, "Å²": 14.8}, "BEB_rate_coefficient_for_Maxwellian_electrons_m³_per_s": {"kT = 2 eV": {"value": 3.8e-16, "with_the_methods'_highest_and_lowest_ionisation_energies": [3.8e-16, 4e-16]}, "kT = 3 eV": {"value": 3.4e-15, "with_the_methods'_highest_and_lowest_ionisation_energies": [3.4e-15, 3.5e-15]}, "kT = 5 eV": {"value": 2.3e-14, "with_the_methods'_highest_and_lowest_ionisation_energies": [2.3e-14, 2.3e-14]}, "kT = 10 eV": {"value": 1.1e-13, "with_the_methods'_highest_and_lowest_ionisation_energies": [1.1e-13, 1.2e-13]}}, "on_G₀W₀'s_levels": {"G₀W₀_levels_[binding_eV,kinetic_eV,electrons,make-up]": [[10.2, 18.3, 2, "51% Br 4p"], [10.7, 19.2, 2, "98% Br 4p"], [11.1, 19.9, 4, "78% Br 4p, 20% Cl 3p"], [11.7, 18.5, 2, "67% Br 4p, 29% Cl 3p"], [12.0, 21.0, 2, "62% Cl 3p, 36% Br 4p"], [12.9, 16.5, 2, "44% Cl 3p, 27% Br 4p"], [13.4, 16.5, 2, "54% Br 4p, 22% Sb 5p"], [13.7, 18.7, 2, "48% Cl 3p, 26% Br 4p"], [18.2, 12.7, 2, "51% Sb 5s"], [24.4, 13.6, 4, "75% Br 4s"], [25.6, 12.0, 2, "54% Cl 3s, 23% Br 4s"]], "BEB_cross_section_Å²": {"12 eV": 0.765, "15 eV": 3.58, "20 eV": 7.87, "30 eV": 13.0, "50 eV": 16.3, "70 eV": 16.3, "100 eV": 15.2, "200 eV": 11.2, "500 eV": 6.22, "1000 eV": 3.68}, "its_peak": {"eV": 60, "Å²": 16.5}, "BEB_rate_coefficient_for_Maxwellian_electrons_m³_per_s": {"kT = 2 eV": 5.1e-16, "kT = 3 eV": 4.3e-15, "kT = 5 eV": 2.8e-14, "kT = 10 eV": 1.3e-13}, "agreement": "Its first level, at 10.22 eV, is within 1% of ωB97M-V's vertical ionisation energy without its spin–orbit shift. Its peak is 12% above that on Hartree–Fock's levels, and its rate at kT = 3 eV is 27% above theirs."}, "in_ωB97M-V": {"dipole_moment_D": 2.26, "mean_polarisability_Å³": 14.9}, "atoms_in_ωB97X-D3(BJ)_Å": "Sb 0.000 0.000 0.000; Cl 1.933 -1.106 -0.658; Br 1.042 2.192 0.442; Br -0.053 -0.800 2.334", "run_times": ["ωB97X-D3(BJ) relaxations of a neutral species, with its vibrations, and its single points in four functionals and with spin–orbit coupling, and its ions at that structure, its Hartree–Fock orbitals and its dipole in small fields, in PySCF (4 atoms): 832 s on 4 vCPUs (AMD EPYC).", "ωB97X-D3(BJ) single points of a neutral and its cation, with the neutral's Hartree–Fock orbitals and G0W0 levels, in PySCF (4 atoms): 91 s on 4 vCPUs (AMD EPYC)."]}